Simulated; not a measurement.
{"formula": "Ba5Mn3O12F", "space_group": "P6_3/m", "property": "Bader charges", "method": {"name": "r²SCAN+U (U = 1.7 eV on Mn), with Bader's analysis of the density", "program": "our DFT code", "known_error": "In our tests on over 100 crystals, our DFT code's and VASP's mean charges of an element differed by 0.01 e in the median, and by about 0.3 e at most, in perchlorates, where our DFT code's match a calculation with all the electrons."}, "notes": ["A Bader charge is not an oxidation state: in a salt it's usually smaller, and in an alloy it also counts how the atoms share the space.", "Our own script averages the atoms' charges, and gives any maximum of the density on a bond between two like atoms of a non-metal or metalloid to those atoms.", "The remaining notes are on the crystal's structure and ground state.", "In our tests on oxides, the gap in r²SCAN with a U missed measured ones by 0.5 eV on average, and was about as often too wide as too narrow.", "r²SCAN+U can choose the wrong magnetic order, or give one to a crystal that really has none."], "caution": "The crystal's structure or ground state is in some doubt; see the notes after the results.", "structure": {"cell": {"a": 10.307, "c": 7.691}, "sites": [["Ba", "4f", "1/3", "2/3", 0.0026], ["Ba", "6h", 0.2383, 0.012, 0.25], ["Mn", "6h", 0.0281, 0.6261, 0.25], ["O", "6h", 0.1144, 0.5231, 0.25], ["O", "6h", 0.4773, 0.3166, 0.25], ["O", "12i", 0.0897, 0.7414, 0.0761], ["F", "2b", 0, 0, 0]], "relaxed_in": "r²SCAN+U (U = 1.7 eV on Mn)", "starting_structure": "a calculated one from the Materials Project"}, "values": {"mean_charges_e": {"Ba": 1.65, "Mn": 1.95, "O": -1.1, "F": -0.88}, "mean_basin_volumes_Å3": {"Ba": 24.1, "Mn": 7.8, "O": 16.0, "F": 18.1}}, "ground_state": {"method": "r²SCAN+U", "program": "our DFT code", "energy_above_hull_meV_per_atom": 15, "magnetic_order": "ferrimagnetic", "kind_of_order_is_decided_in_this_method": false}, "notes_on_the_results": {"notes": ["The remaining notes are on the crystal's structure and ground state.", "The crystal lies 15 meV per atom above another structure of this formula, one from the Materials Project in space group P6_3/m too but with its atoms arranged differently.", "The magnetic order is undecided, since the lowest states are too close to rank with confidence."]}, "run_times": {"this_property": ["Our DFT code, r²SCAN+U single point with Bader charges (42 atoms, 80 k-points, spin-polarised): 3.6 min on 16 vCPUs (AMD EPYC)."]}}